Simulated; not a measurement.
{"formula": "AlRhNpO6", "space_group": "P4_2nm", "property": "band gap", "method": {"name": "HSE06, without phonons or spin–orbit coupling", "program": "dft", "known_error": "We have no test on such magnets, and in our tests on four magnetic dioxides of actinides HSE06 missed the measured gap by 0.3 eV on average."}, "notes": ["Whether the gap is direct is judged in the zone of the magnetic cell, which is twice as large as the crystal's primitive cell and folds its bands.", "Spin–orbit coupling, which is left out, splits a partly filled f shell, and may change this gap markedly.", "The remaining notes are on the crystal's structure and ground state.", "A partly filled 5f shell has several states in r²SCAN, and a calculation can end in one that is up to 0.1 eV per atom above the lowest, with another gap and another ranking of the magnetic orders.", "The ground state's moments on neptunium are the spins alone, without the orbital moments that spin–orbit coupling brings. The real moments on neptunium, and their order, may be quite different, or they may vanish.", "r²SCAN puts the filled 5f levels of neptunium too high and the empty ones too low, so the real gap may be much wider than r²SCAN's, as it was by 1.5 to 2 eV in our tests of three dioxides.", "r²SCAN can choose the wrong magnetic order, or give one to a crystal that really has none."], "structure": {"cell": {"a": 4.67, "c": 9.161}, "sites": [["Al", "2a", 0, 0, 0], ["Rh", "2a", 0, 0, 0.3338], ["Np", "2a", 0, 0, 0.6642], ["O", "4c", 0.184, 0.184, 0.1582], ["O", "4c", 0.1931, 0.1931, 0.8425], ["O", "4c", 0.2085, 0.2085, 0.4968]], "relaxed_in": "r²SCAN", "starting_structure": "a calculated one from the Alexandria database"}, "values": {"band_gap_eV": 2.31, "gap_type": "direct", "least_direct_gap_eV": 2.31, "band_gap_with_spin_orbit_eV": null}, "ground_state": {"method": "r²SCAN", "program": "dft", "energy_above_hull_meV_per_atom": 34, "band_gap_eV": 0.94, "band_gap_with_spin_orbit_eV": 0.97, "magnetic_order": "antiferromagnetic"}, "notes_on_the_results": {"notes": ["HSE06 with spin–orbit coupling isn't set up here for magnets. The change that the coupling makes in r²SCAN would leave a gap of 2.34 eV, but what it does to this partly filled shell there needn't hold in HSE06."]}, "run_times": {"this_property": ["HSE06 single point with band energies, 2 runs (36 atoms, 45 k-points, bands at 7 k-points, spin-polarised): 16 to 19 min each on 32 vCPUs (Intel Xeon).", "PBEsol+U single point, 2 runs (36 atoms, 12 k-points, spin-polarised): 73 s to 2.4 min each on 4 vCPUs (Intel Xeon).", "PBEsol+U single point (36 atoms, 12 k-points, spin-polarised): 82 s on 16 vCPUs (Intel Xeon).", "PBEsol+U search for the lowest filling of the orbitals (36 atoms, 12 k-points, spin-polarised, light settings): 10 min on 4 vCPUs (Intel Xeon).", "Together these used 20 vCPU-hours."]}}